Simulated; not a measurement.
{"formula": "MgMn2B6", "space_group": "Immm", "property": "orbital make-up of the electronic states", "method": {"name": "r²SCAN, with Löwdin's projections of the states", "program": "our DFT code", "known_error": "In our tests on 61 crystals, our DFT code and VASP agreed within 0.05 eV on a centre and 1 point on a share nine times in ten, but another choice of orbitals often changes a share by 10 to 60% of itself, and typically moves a centre by 0.1 eV, or by 0.3 for an early metal's d and 0.7 for a metal's p."}, "notes": ["Our DFT code projects the states on free atoms' orbitals, made orthogonal by Löwdin's method, and our own script averages over energy, so counts and shares are approximate.", "A shell's centre is the mean energy of the middle 80% of its filled states, over all its element's atoms, and its marks are the means around their 10% and 90% points. Its count includes its share of the bonds, so a formally empty shell has one too.", "Energies are from the Fermi level, and states are counted down to −12 eV, or −17 for B 2p. A shell may have gaps between its marks, so its centre is a mean and needn't be a level. Weight in a distant band can pull a mark far out, and the centre too.", "Densities of states are of both spins, and are converged to about 5%, except beside narrow peaks and in dips. Those at the Fermi level are averaged over about 0.1 eV, so beside a steep edge they take in its tail.", "The rest of the states lies in shells that aren't named, such as most elements' outer s, or in no orbital, as between the atoms. Most metals' empty p shells aren't projected on, so their neighbours' counts and shares take in part of that weight.", "The remaining notes are on the crystal's structure and ground state.", "r²SCAN can give a metal moments that are too large, or that the real one lacks, and can choose the wrong order."], "structure": {"cell": {"a": 2.998, "b": 6.515, "c": 8.163}, "sites": [["Mg", "2a", 0, 0, 0], ["Mn", "4j", 0.5, 0, 0.3404], ["B", "4h", 0, 0.14, 0.5], ["B", "8l", 0, 0.2367, 0.3047]], "relaxed_in": "r²SCAN", "starting_structure": "a calculated one from the Alexandria database"}, "values": {"filled_shells": {"Mn 3d": {"electrons_per_atom": 5.8, "centre_eV": -2.8, "lower_mark_eV": -6.3, "upper_mark_eV": -0.7}, "B 2p": {"electrons_per_atom": 2.7, "centre_eV": -5.1, "lower_mark_eV": -10.0, "upper_mark_eV": -1.6}}, "states_at_the_fermi_level_per_eV_per_atom": 0.29, "mean_states_per_eV_per_atom_in_ranges_from_the_fermi_level": {"−1.5 to 0 eV": 0.37, "−0.3 to 0 eV": 0.24, "0 to 0.3 eV": 0.26, "0 to 1.5 eV": 0.25}, "shares_at_the_fermi_level_percent": {"Mn 3d": 60, "B 2p": 33, "the rest": 7}, "states_at_the_fermi_level_per_eV_per_atom_of_its_element": {"Mn 3d": 0.78, "B 2p": 0.14}}, "ground_state": {"method": "r²SCAN", "program": "our DFT code", "energy_above_hull_meV_per_atom": 71, "magnetic_order": "antiferromagnetic"}, "notes_on_the_results": {"notes": ["Within 1.5 eV of the Fermi level the density of states, per eV and atom and averaged over about 0.1 eV, is highest (0.51) at −0.60 eV. Within 1.5 eV of the Fermi level it is lowest (0.18) at +0.55 eV."]}, "run_times": {"this_property": ["Our DFT code, r²SCAN single point with density of states (18 atoms, 360 k-points, 1,760-point k-mesh for the density of states, spin-polarised): 42 s on 16 vCPUs (AMD EPYC)."]}}